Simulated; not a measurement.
{"formula": "LaAgZn2", "space_group": "Pnma", "property": "electric field gradients and quadrupole couplings", "method": {"name": "r²SCAN", "program": "dft", "known_error": "In our tests on 74 crystals, 83 quadrupole couplings of various elements lay typically 10% from the measured ones, and within 25% four times in five, though small ones can be far off."}, "notes": ["The gradients are for atoms at rest. Vzz is the tensor's principal value of largest size. A coupling is the size of eQVzz/h, for the isotope's tabulated quadrupole moment Q (Stone, IAEA, INDC(NDS)-0833, 2021). A site's number counts its element's sites in the structure's order."], "caution": "Some of these results are doubtful; see the notes after them.", "structure": {"cell": {"a": 7.088, "b": 4.538, "c": 10.366}, "sites": [["La", "4c", 0.2142, 0.25, 0.1662], ["Ag", "4c", 0.4693, 0.25, 0.9007], ["Zn", "4c", 0.0934, 0.25, 0.8581], ["Zn", "4c", 0.2949, 0.25, 0.4591]], "relaxed_in": "r²SCAN", "starting_structure": "a guess, made by putting other elements into another crystal's structure, and relaxing or resizing it with learned potentials"}, "values": {"sites": {"La": {"Vzz_1e21_V_per_m2": 5.74, "asymmetry": 0.84, "Vzz_axis": "towards a neighbouring Ag", "isotope": "139La", "quadrupole_coupling_size_MHz": 28.6, "highest_NQR_line_MHz": 5.67}, "Ag": {"Vzz_1e21_V_per_m2": -4.17, "asymmetry": 0.91}, "Zn1": {"Vzz_1e21_V_per_m2": 3.3, "asymmetry": 0.67, "isotope": "67Zn", "quadrupole_coupling_size_MHz": 9.75, "highest_NQR_line_MHz": 2.72}, "Zn2": {"Vzz_1e21_V_per_m2": 3.55, "asymmetry": 0.64, "isotope": "67Zn", "quadrupole_coupling_size_MHz": 10.5, "highest_NQR_line_MHz": 2.94}}}, "ground_state": {"method": "r²SCAN", "program": "dft", "energy_above_hull_meV_per_atom": 10, "magnetic_order": "none"}, "notes_on_the_results": {"notes": ["At Ag, Zn1 and Zn2, a coarser mesh of k-points may change the gradient by up to a quarter, or by 0.04 × 10²¹ V/m² where it is small.", "Where the asymmetry is near 1, Vzz's sign and axis say little.", "The remaining notes are on the crystal's structure and ground state.", "Learned potentials relaxed some other structures of this formula and put them higher, and DFT didn't calculate them, so one may still be lower."]}, "run_times": {"this_property": ["r²SCAN single point with electric field gradients, 2 runs (16 atoms): 20 s (288 k-points) and 37 s (600 k-points) on 16 vCPUs (AMD EPYC)."]}}